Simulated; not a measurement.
{"material": "amorphous SiO₂/largely crystalline HfO₂ with an oxide layer of 75% Ag and 25% Be", "family": "dipole layers between amorphous silica and largely crystalline hafnia", "design": {"dopant": "Be", "codopant": "Ag", "share": 75}, "added_cations_1e14_per_cm2": {"Ag": 5.44, "Be": 1.81}, "method": "Learned potentials made this structure. NEP89 quenched the two films, and PET-MAD relaxed them, and then, with every mass set to 25 u, melted the middle of the stack at 5000 K, held it at 3200 K for 4.5 ps, cooled it to 1400 K in 9 ps and then to 100 K, and relaxed it. r²SCAN at 500 eV (PAW, Γ point, dipole correction) then relaxed it for up to 12 steps, towards 0.12 eV/Å. Atoms tagged 0 stayed where the potentials put them, and those tagged 2 moved as one body. The undoped stacks' and crystalline oxides' values were calculated beforehand in the DFT code, with the same PAW files. A threshold shift is the vacuum step of a blank, which is the same stack with a layer of HfO₂, less this stack's.", "check_against_measurements": "This method missed its check: for six elements, differences between mean shifts were 0.32 V off, where 0.25 was allowed and predicting no change gives 0.44. That supports a large change's direction, and not its size. The other quantities are unchecked. No measured shift was compared for Ag. No measured shift was compared for Be.", "limits": "There is no silicon channel, gate metal or fixed charge, and the layer was put at the interface by hand. The potentials have no explicit long-range electrostatics. PET-MAD's energies favour large dipoles more than r²SCAN's do, so it probably exaggerates differences between layers. The slab's free faces can set its gap. The melt's height is fixed by an assumed volume for each oxide, which the added thickness mostly repeats.", "note": "This is one small glass. Its step scatters from glass to glass by 0.6 to 1.2 V, depending on the layer, so only the mean of many is a prediction. A state's shares are as the DFT code divides it among the atoms, and another division would give other shares.", "zero_of_the_shifts": "The blank only adds HfO₂ to HfO₂, which should shift nothing, yet its vacuum step lies 0.26 ± 0.05 V from that of the stack with no layer, for an unknown cause. So the zero of these shifts is unsure by about that much, and those from the blank were mostly more negative than the measured ones.", "threshold_shift_of_all_cells_V": {"mean": -0.872, "standard_error": 0.078, "cells": 122, "mean_from_the_stack_with_no_layer": -0.612}, "r2SCAN": {"vacuum_step_hafnia_less_silica_eV": 0.292, "slab_gap_eV": 1.982, "highest_filled_state_shares": {"Si": 0.0, "O": 0.46, "Hf": 0.03, "Be": 0.01, "Ag": 0.51}, "lowest_empty_state_shares": {"Si": 0.04, "O": 0.36, "Hf": 0.03, "Be": 0.0, "Ag": 0.56}, "threshold_shift_V": -1.765, "largest_force_left_eV_per_angstrom": 0.113, "dopants": {"Ag": {"effective_coordination_number": 2.74, "oxygen_bond_angstrom": 2.264, "share_of_its_oxygens_on_Si": 0.38, "share_of_its_oxygens_on_Hf": 0.69}, "Be": {"effective_coordination_number": 3.43, "oxygen_bond_angstrom": 1.593, "share_of_its_oxygens_on_Si": 0.43, "share_of_its_oxygens_on_Hf": 0.71}}, "Si_O_Si_bridges": 44, "oxygens_on_one_Si": 7, "O_O_bonds": 0}, "structure_from_the_learned_potentials": {"cell_angstrom": [10.5, 10.5, 28.0], "elements": "Si Si O O O O O Si O O Si O O O Si O O O Si O O Si Si O O O O Si O O O O Si O Si O Si O Si O O O O O Si O Si Si Si O O Si Si O O O O O O Si O O O O O Si O Si Si O Si O O O O Hf O Hf Hf Hf O O O O O O Hf Hf Hf O O O Hf Hf Hf O O O O O Hf O O O O Hf Hf O O Hf O Hf O O O Hf Hf O O O Hf Hf O O Hf O Hf Hf O Hf O Hf O O O O O O O O O O O O Be Ag Ag O Ag Ag Ag O O Be O Ag O", "tags": "0001110101000000110010010001101100011110110111111000000001011011000101102221221221121121121221121121222211112222121212121211112221221111111122221111111111111", "positions_angstrom": [[7.484, 8.54, 6.238], [7.099, 0.85, 6.227], [1.597, 6.34, 5.896], [5.552, 0.544, 12.051], [5.864, 4.427, 12.354], [8.279, 0.01, 11.496], [4.735, 9.194, 8.905], [1.517, 7.929, 11.339], [6.748, 2.186, 5.36], [0.264, 0.874, 11.071], [2.865, 2.581, 6.363], [6.34, 3.605, 7.471], [8.898, 7.745, 6.285], [1.711, 3.65, 5.926], [1.023, 4.974, 6.537], [5.766, 0.5, 7.126], [2.353, 4.679, 13.136], [8.575, 2.277, 13.129], [5.43, 6.338, 6.002], [4.28, 2.982, 5.723], [6.864, 2.436, 10.879], [6.027, 9.98, 8.377], [9.657, 0.68, 8.057], [9.959, 3.408, 11.175], [5.428, 6.012, 7.617], [2.886, 7.628, 7.853], [1.308, 4.886, 8.139], [2.38, 3.099, 13.532], [1.24, 6.451, 10.501], [9.919, 5.189, 6.346], [6.646, 0.242, 9.607], [0.788, 2.659, 13.282], [6.574, 5.019, 8.254], [10.076, 2.051, 8.851], [5.82, 3.424, 5.93], [1.786, 2.895, 10.148], [6.856, 0.825, 11.09], [3.43, 2.237, 12.617], [2.09, 6.098, 13.908], [6.456, 7.503, 5.572], [3.605, 1.028, 10.318], [9.525, 4.649, 13.558], [7.07, 8.876, 7.786], [2.133, 7.261, 12.674], [5.899, 3.775, 10.891], [6.569, 4.844, 9.832], [9.792, 3.283, 12.823], [3.891, 0.79, 11.957], [9.75, 10.123, 10.827], [3.097, 2.569, 7.963], [2.08, 8.963, 5.767], [1.762, 10.338, 6.597], [2.645, 7.499, 6.248], [8.332, 1.097, 7.247], [2.472, 10.2, 8.041], [7.482, 9.965, 5.426], [10.321, 6.966, 8.296], [2.502, 8.612, 10.225], [4.007, 6.961, 5.559], [0.968, 6.164, 9.013], [3.072, 10.111, 12.635], [2.395, 1.121, 5.842], [9.529, 10.017, 9.202], [4.439, 3.475, 10.146], [0.201, 0.15, 6.926], [9.241, 6.435, 7.175], [7.943, 5.784, 7.866], [0.284, 2.324, 10.306], [3.154, 8.936, 8.775], [0.091, 8.777, 11.351], [3.27, 2.476, 9.615], [5.884, 4.93, 5.274], [5.641, 4.346, 20.709], [5.644, 7.846, 20.703], [8.169, 0.852, 20.904], [0.231, 7.882, 18.624], [8.166, 7.85, 20.901], [4.385, 0.846, 22.287], [5.633, 0.775, 18.554], [9.634, 4.348, 22.299], [2.915, 7.843, 20.894], [3.145, 6.19, 15.127], [4.322, 6.06, 18.869], [0.394, 0.859, 20.705], [1.393, 0.841, 16.99], [1.269, 8.101, 16.854], [4.386, 4.344, 22.292], [2.885, 9.673, 17.209], [10.313, 8.072, 15.333], [5.675, 2.598, 22.667], [9.58, 2.516, 18.341], [0.39, 4.346, 20.716], [9.635, 7.849, 22.288], [8.121, 6.094, 17.174], [0.067, 4.287, 18.42], [3.235, 2.592, 22.721], [9.522, 5.981, 18.744], [3.821, 7.789, 17.197], [0.426, 9.601, 22.65], [9.427, 4.634, 16.493], [1.803, 9.597, 21.182], [0.392, 7.845, 20.705], [2.919, 0.849, 20.896], [3.236, 9.594, 22.708], [1.588, 6.253, 18.952], [0.251, 0.921, 18.63], [5.614, 4.463, 18.557], [1.083, 9.103, 14.228], [8.485, 6.104, 22.72], [9.638, 0.85, 22.29], [5.645, 0.856, 20.708], [1.799, 2.596, 21.195], [8.654, 6.592, 15.078], [5.674, 9.597, 22.654], [6.732, 7.825, 17.068], [7.051, 6.098, 21.192], [2.584, 2.612, 17.035], [8.166, 4.349, 20.913], [1.486, 4.425, 17.033], [3.236, 6.099, 22.718], [5.347, 7.842, 18.578], [7.053, 9.601, 21.191], [1.606, 2.628, 19.014], [6.917, 0.665, 16.998], [7.952, 9.456, 17.271], [6.416, 2.636, 19.039], [4.383, 7.843, 22.282], [1.798, 6.093, 21.195], [8.487, 9.6, 22.719], [2.9, 5.986, 17.361], [0.425, 6.101, 22.666], [7.051, 2.6, 21.197], [1.543, 9.56, 19.058], [9.515, 9.833, 18.519], [6.829, 9.547, 19.082], [4.364, 9.632, 18.695], [6.617, 4.704, 16.779], [3.973, 4.12, 17.389], [6.87, 6.067, 19.019], [3.321, 9.885, 15.359], [8.487, 2.599, 22.726], [5.674, 6.098, 22.659], [0.427, 2.596, 22.669], [2.915, 4.345, 20.91], [9.713, 5.339, 14.955], [0.697, 0.653, 14.069], [8.507, 0.727, 14.407], [8.873, 9.542, 15.448], [5.173, 5.348, 15.247], [7.31, 5.689, 13.515], [8.016, 2.63, 16.57], [2.721, 2.786, 15.055], [9.313, 7.799, 17.173], [2.616, 9.607, 14.064], [0.635, 6.266, 14.638], [6.588, 3.018, 14.041], [3.99, 1.292, 17.54]]}, "structure_after_r2SCAN": {"cell_angstrom": [10.5, 10.5, 28.0], "elements": "Si Si O O O O O Si O O Si O O O Si O O O Si O O Si Si O O O O Si O O O O Si O Si O Si O Si O O O O O Si O Si Si Si O O Si Si O O O O O O Si O O O O O Si O Si Si O Si O O O O Hf O Hf Hf Hf O O O O O O Hf Hf Hf O O O Hf Hf Hf O O O O O Hf O O O O Hf Hf O O Hf O Hf O O O Hf Hf O O O Hf Hf O O Hf O Hf Hf O Hf O Hf O O O O O O O O O O O O Be Ag Ag O Ag Ag Ag O O Be O Ag O", "tags": "0001110101000000110010010001101100011110110111111000000001011011000101102221221221121121121221121121222211112222121212121211112221221111111122221111111111111", "positions_angstrom": [[7.484, 8.54, 6.238], [7.099, 0.85, 6.227], [1.597, 6.34, 5.896], [5.581, 0.63, 12.039], [5.86, 4.477, 12.312], [8.275, 0.087, 11.484], [4.735, 9.194, 8.905], [1.482, 8.014, 11.305], [6.748, 2.186, 5.36], [0.243, 0.94, 11.06], [2.865, 2.581, 6.363], [6.34, 3.605, 7.471], [8.898, 7.745, 6.285], [1.711, 3.65, 5.926], [1.023, 4.974, 6.537], [5.766, 0.5, 7.126], [2.392, 4.849, 12.978], [8.575, 2.578, 12.905], [5.43, 6.338, 6.002], [4.28, 2.982, 5.723], [6.826, 2.482, 10.764], [6.027, 9.98, 8.377], [9.657, 0.68, 8.057], [10.029, 3.58, 11.013], [5.428, 6.012, 7.617], [2.886, 7.628, 7.853], [1.308, 4.886, 8.139], [2.402, 3.259, 13.35], [1.182, 6.492, 10.528], [9.919, 5.189, 6.346], [6.661, 0.233, 9.598], [0.829, 2.791, 13.105], [6.574, 5.019, 8.254], [10.076, 2.051, 8.851], [5.82, 3.424, 5.93], [1.821, 2.901, 10.119], [6.858, 0.887, 11.055], [3.456, 2.358, 12.475], [2.163, 6.253, 13.786], [6.456, 7.503, 5.572], [3.728, 1.095, 10.226], [9.667, 4.893, 13.368], [7.07, 8.876, 7.786], [2.212, 7.426, 12.598], [5.892, 3.83, 10.859], [6.592, 4.9, 9.828], [9.868, 3.494, 12.67], [3.934, 0.892, 11.876], [9.741, 10.186, 10.823], [3.097, 2.569, 7.963], [2.08, 8.963, 5.767], [1.762, 10.338, 6.597], [2.645, 7.499, 6.248], [8.332, 1.097, 7.247], [2.472, 10.2, 8.041], [7.482, 9.965, 5.426], [10.321, 6.966, 8.296], [2.462, 8.652, 10.187], [4.007, 6.961, 5.559], [0.889, 6.105, 9.071], [3.077, 10.202, 12.434], [2.395, 1.121, 5.842], [9.512, 10.034, 9.198], [4.441, 3.586, 10.076], [0.201, 0.15, 6.926], [9.241, 6.435, 7.175], [7.943, 5.784, 7.866], [0.308, 2.371, 10.276], [3.154, 8.936, 8.775], [0.041, 8.814, 11.296], [3.31, 2.531, 9.591], [5.884, 4.93, 5.274], [5.75, 4.72, 20.443], [5.753, 8.221, 20.436], [8.278, 1.227, 20.637], [0.316, 8.252, 18.356], [8.275, 8.225, 20.634], [4.494, 1.22, 22.02], [5.747, 1.133, 18.286], [9.744, 4.723, 22.032], [3.024, 8.217, 20.627], [3.26, 6.385, 14.956], [4.443, 6.412, 18.611], [0.503, 1.233, 20.439], [1.462, 1.223, 16.776], [1.325, 8.487, 16.59], [4.495, 4.718, 22.026], [2.967, 10.016, 17.0], [10.36, 8.346, 15.073], [5.784, 2.972, 22.4], [9.664, 2.899, 18.168], [0.499, 4.721, 20.449], [9.744, 8.224, 22.021], [8.213, 6.434, 16.944], [0.174, 4.655, 18.196], [3.344, 2.966, 22.455], [9.632, 6.35, 18.498], [3.892, 8.147, 16.956], [0.535, 9.975, 22.383], [9.523, 4.935, 16.29], [1.912, 9.971, 20.916], [0.502, 8.219, 20.438], [3.028, 1.224, 20.63], [3.345, 9.968, 22.441], [1.69, 6.632, 18.697], [0.302, 1.291, 18.409], [5.737, 4.811, 18.307], [0.988, 9.428, 13.905], [8.594, 6.478, 22.454], [9.747, 1.224, 22.024], [5.754, 1.231, 20.441], [1.908, 2.971, 20.929], [8.747, 6.863, 14.831], [5.783, 9.972, 22.388], [6.806, 8.157, 16.792], [7.16, 6.473, 20.925], [2.706, 2.975, 16.859], [8.275, 4.724, 20.646], [1.599, 4.778, 16.815], [3.345, 6.473, 22.452], [5.446, 8.198, 18.317], [7.162, 9.975, 20.924], [1.714, 2.986, 18.767], [6.997, 1.007, 16.699], [8.021, 9.788, 16.983], [6.537, 2.988, 18.766], [4.492, 8.218, 22.015], [1.907, 6.468, 20.928], [8.596, 9.974, 22.452], [3.015, 6.324, 17.144], [0.534, 6.475, 22.4], [7.16, 2.974, 20.931], [1.638, 9.937, 18.79], [9.606, 10.207, 18.208], [6.941, 9.908, 18.801], [4.481, 9.985, 18.448], [6.734, 5.036, 16.536], [4.092, 4.441, 17.177], [6.986, 6.426, 18.753], [3.217, 10.223, 15.113], [8.596, 2.973, 22.459], [5.783, 6.472, 22.392], [0.536, 2.97, 22.402], [3.024, 4.72, 20.643], [9.813, 5.608, 14.768], [0.652, 1.066, 14.697], [8.512, 0.987, 14.119], [8.882, 9.795, 15.135], [5.283, 5.591, 14.995], [7.432, 5.827, 13.284], [8.21, 2.915, 16.309], [2.772, 3.03, 14.876], [9.374, 8.145, 16.929], [2.505, 9.866, 13.833], [0.731, 6.489, 14.522], [6.61, 3.219, 14.076], [4.087, 1.608, 17.283]]}, "run_times": ["melt and quench of 2 cells with the learned potential PET-MAD, 64 runs (157 atoms): 2,013 to 5,368 s each on 4 vCPUs (AMD EPYC, Intel Xeon).", "r²SCAN relaxation, 124 runs (157 atoms): 107 to 749 s each on 16 vCPUs (AMD EPYC, Intel Xeon).", "HSE06 single point, 4 runs (157 atoms): 592 to 692 s each on 16 vCPUs (AMD EPYC)."]}